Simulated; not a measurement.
{"formula": "K3SbO3", "space_group": "P2_13", "property": "electronic permittivity and Born charges", "method": {"name": "HSE06 perturbation theory, with the ions held, on the structure from r²SCAN", "program": "dft", "known_error": "In our tests of HSE06 on 19 crystals without moments, the electronic permittivity was typically 2% from the measured one, and at worst 35% too low."}, "notes": ["The indices and the reflectance, at normal incidence, hold well below the gap and above the vibrations, and the polarisability is by Clausius and Mossotti's relation.", "Tensors have x along a and y in the plane of a and b, and a Born tensor is that of the atom at its site's listed position, with a row for each direction of the field. An element's sites are numbered in the structure's order.", "The structure's stability wasn't tested in HSE06.", "The values leave out spin–orbit coupling.", "The remaining notes are on the crystal's structure and ground state.", "The gap in r²SCAN is typically 20 to 30% too narrow, by our tests."], "structure": {"cell": {"a": 8.36}, "sites": [["K", "4a", 0.0238, 0.0238, 0.0238], ["K", "4a", 0.284, 0.284, 0.284], ["K", "4a", 0.7893, 0.7893, 0.7893], ["Sb", "4a", 0.5141, 0.5141, 0.5141], ["O", "12b", 0.0054, 0.2138, 0.4416]], "relaxed_in": "r²SCAN", "starting_structure": "a measured one from the Crystallography Open Database"}, "values": {"electronic_permittivity": 2.77, "refractive_index": 1.66, "principal_refractive_indices": [1.663, 1.663, 1.663], "birefringence": 0.0, "reflectance_below_the_gap": 0.062, "electronic_polarisability_Å3_per_formula_unit": 12.9, "electronic_permittivity_tensor": [[2.77, 0, 0], [0, 2.77, 0], [0, 0, 2.77]], "born_charges_e": [{"site": "K1", "mean": 1.28, "tensor": [[1.28, -0.04, 0.02], [0.02, 1.28, -0.04], [-0.04, 0.02, 1.28]]}, {"site": "K2", "mean": 1.13, "tensor": [[1.13, 0.02, 0.05], [0.05, 1.13, 0.02], [0.02, 0.05, 1.13]]}, {"site": "K3", "mean": 1.1, "tensor": [[1.1, -0.08, -0.09], [-0.09, 1.1, -0.08], [-0.08, -0.09, 1.1]]}, {"site": "Sb", "mean": 1.76, "tensor": [[1.76, -0.14, -0.17], [-0.17, 1.76, -0.14], [-0.14, -0.17, 1.76]]}, {"site": "O", "mean": -1.76, "tensor": [[-1.31, -0.17, 0.05], [0.13, -2.61, 0.12], [0, 0.47, -1.35]]}]}, "ground_state": {"method": "r²SCAN", "program": "dft", "energy_above_hull_meV_per_atom": 0, "magnetic_order": "none"}, "notes_on_the_results": {"notes": ["The remaining notes are on the crystal's structure and ground state.", "An estimate puts this formula's other structure higher. It rests on a stored DFT result in the DFT code's r²SCAN+rVV10, shifted by a fit to the scale of the DFT code's r²SCAN. Only the shift depends on a structure that a learned potential relaxed."]}, "run_times": {"this_property": ["HSE06 single point (28 atoms, 4 k-points): 13 s on 16 vCPUs (AMD EPYC).", "HSE06 DFPT permittivity and Born charges with their ground state (28 atoms, 4 k-points): 3.6 min on 16 vCPUs (AMD EPYC).", "Together these used 62 vCPU-minutes."]}}